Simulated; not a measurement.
{"series": "NH3* + I* → NH2* + HI*, on the clean faces of conductors", "what_changes": "the face", "about": "These values are gathered from the members' own records, and the series may have further members that aren't given here. A pair of members is compared in the methods that have both. The methods disagree on it if two put it in opposite orders, each by more than any stated margin, and it's otherwise too close to tell if one is within that margin. Signs are counted likewise. A percentage is null where the mean size is within the margin. Agreement between methods doesn't show that they're right.", "quantities": [{"quantity": "the reaction's energy, in eV", "methods_and_checks": ["Plane-wave PAW DFT. rev-vdW-DF2 made the structures and vibrations, from starts that learned potentials proposed, and r²SCAN+rVV10, optB88-vdW and RPBE are single points on those structures. optB88-vdW is close kin to rev-vdW-DF2, so their agreement shows little, and RPBE has no dispersion, so it binds large fragments too weakly. A star marks what is adsorbed. Each fragment is alone in its cell on a clean face, where a film that grows is crowded and rough. Energies are electronic, with no zero-point energy unless they say so. Against 9 binding energies of H, O and small molecules on Ru, Rh and Ir, derived from measurements, the mean absolute error was 0.33 eV (29% of the mean size) in rev-vdW-DF2, 0.49 (43%) in r²SCAN+rVV10, 0.33 (29%) in optB88-vdW and 0.29 (25%) in RPBE. In rev-vdW-DF2, all of them were too strong. RPBE's error is mostly that of NH₃ and two alkanes, which it binds too weakly or not at all. In rev-vdW-DF2, 7 differences between them of over 0.2 eV (0.61 on average) were 25% off, and 100% had the right sign. So rev-vdW-DF2 missed our pass mark (0.2 eV and 25%, with differences under 50% off and 85% right in sign). Trends between faces are barely tested. No measured case had a halogen, a precursor or a large ligand, or was on Mo or a compound."], "members": [{"member": "Al₃Sc(111)", "rev-vdW-DF2": 1.4, "r²SCAN+rVV10": 1.49, "optB88-vdW": 1.36, "RPBE": 1.46}, {"member": "Al₃Ta(110)", "rev-vdW-DF2": 1.1, "r²SCAN+rVV10": 1.21, "optB88-vdW": 1.07, "RPBE": 1.18}, {"member": "Al₃Ti(110)", "rev-vdW-DF2": 1.05, "r²SCAN+rVV10": 1.15, "optB88-vdW": 1.01, "RPBE": 1.12}, {"member": "Co(0001)", "rev-vdW-DF2": 2.0, "r²SCAN+rVV10": 2.09, "RPBE": 2.12}, {"member": "CoAl(110)", "rev-vdW-DF2": 1.84, "r²SCAN+rVV10": 2.02, "optB88-vdW": 1.77, "RPBE": 1.9}, {"member": "CoSi(100)", "note": "NH2* has a moment, but r²SCAN+rVV10 would make the whole slab a magnet. So that method ran without spin, and its energy includes rev-vdW-DF2's change with spin, of -0.00 eV.", "rev-vdW-DF2": 1.1, "r²SCAN+rVV10": 1.17, "optB88-vdW": 1.1, "RPBE": 1.13}, {"member": "CoSi₂(110)", "rev-vdW-DF2": 0.97, "r²SCAN+rVV10": 1.09, "optB88-vdW": 0.93, "RPBE": 0.99}, {"member": "CoSi₂(111)", "rev-vdW-DF2": 1.1, "r²SCAN+rVV10": 1.28, "optB88-vdW": 1.03, "RPBE": 1.05}, {"member": "CsCl-type RuSi(110)", "r²SCAN+rVV10": 1.82, "optB88-vdW": 1.66, "RPBE": 1.76}, {"member": "Cu(111)", "rev-vdW-DF2": 2.14, "r²SCAN+rVV10": 2.29, "optB88-vdW": 2.11, "RPBE": 2.15}, {"member": "D0₂₃-ZrAl₃(110)", "rev-vdW-DF2": 1.0, "r²SCAN+rVV10": 1.11, "optB88-vdW": 0.98, "RPBE": 1.09}, {"member": "HfSi(210)", "rev-vdW-DF2": 1.54, "r²SCAN+rVV10": 1.69, "optB88-vdW": 1.57, "RPBE": 1.76}, {"member": "Ir(111)", "rev-vdW-DF2": 2.09, "optB88-vdW": 2.05, "RPBE": 2.07}, {"member": "IrAl(110)", "rev-vdW-DF2": 1.59, "r²SCAN+rVV10": 1.74, "optB88-vdW": 1.52, "RPBE": 1.67}, {"member": "IrSi(011)", "rev-vdW-DF2": 1.34, "r²SCAN+rVV10": 1.52, "optB88-vdW": 1.29, "RPBE": 1.47}, {"member": "MnP-type RhSi(011)", "rev-vdW-DF2": 1.24, "r²SCAN+rVV10": 1.31, "optB88-vdW": 1.15, "RPBE": 1.11}, {"member": "Mo(110)", "rev-vdW-DF2": 1.61, "r²SCAN+rVV10": 1.76, "optB88-vdW": 1.62, "RPBE": 1.72}, {"member": "Mo(111)", "rev-vdW-DF2": 1.74, "r²SCAN+rVV10": 1.87, "optB88-vdW": 1.78, "RPBE": 1.91}, {"member": "Mo(321)", "rev-vdW-DF2": 1.17, "r²SCAN+rVV10": 1.28, "optB88-vdW": 1.16, "RPBE": 1.22}, {"member": "Mo₅Si₃(110)", "rev-vdW-DF2": 1.13, "r²SCAN+rVV10": 1.19, "optB88-vdW": 1.16, "RPBE": 1.23}, {"member": "NbSi₂(10-12)", "rev-vdW-DF2": 0.93, "r²SCAN+rVV10": 0.99, "optB88-vdW": 0.91, "RPBE": 0.98}, {"member": "Ni(111)", "rev-vdW-DF2": 2.02, "r²SCAN+rVV10": 2.2, "optB88-vdW": 2.03, "RPBE": 2.11}, {"member": "NiAl(100)", "rev-vdW-DF2": 1.44, "r²SCAN+rVV10": 1.62, "optB88-vdW": 1.38, "RPBE": 1.4}, {"member": "NiAl(110)", "rev-vdW-DF2": 1.67, "r²SCAN+rVV10": 1.95, "optB88-vdW": 1.55, "RPBE": 1.64}, {"member": "NiSi(010)", "rev-vdW-DF2": 1.29, "r²SCAN+rVV10": 1.46, "optB88-vdW": 1.23, "RPBE": 1.27}, {"member": "NiSi(111)", "rev-vdW-DF2": 1.41, "r²SCAN+rVV10": 1.59, "optB88-vdW": 1.35, "RPBE": 1.4}, {"member": "NiSi₂(111)", "rev-vdW-DF2": 1.12, "r²SCAN+rVV10": 1.28, "optB88-vdW": 1.06, "RPBE": 1.05}, {"member": "Ni₂Al₃(10-11)", "rev-vdW-DF2": 1.27, "r²SCAN+rVV10": 1.45, "optB88-vdW": 1.24, "RPBE": 1.32}, {"member": "Rh(111)", "rev-vdW-DF2": 2.16, "r²SCAN+rVV10": 2.32, "optB88-vdW": 2.12}, {"member": "RhAl(110)", "rev-vdW-DF2": 1.72, "r²SCAN+rVV10": 1.86, "optB88-vdW": 1.66, "RPBE": 1.79}, {"member": "Ru(0001)", "rev-vdW-DF2": 2.24, "r²SCAN+rVV10": 2.41, "optB88-vdW": 2.2, "RPBE": 2.23}, {"member": "ScSi(010)", "rev-vdW-DF2": 1.66, "r²SCAN+rVV10": 1.84, "optB88-vdW": 1.66, "RPBE": 1.8}, {"member": "TaSi₂(10-12)", "rev-vdW-DF2": 0.98, "r²SCAN+rVV10": 1.01, "optB88-vdW": 0.93, "RPBE": 0.75}, {"member": "TiN(100)", "r²SCAN+rVV10": 2.17, "optB88-vdW": 1.99, "RPBE": 1.97}, {"member": "TiSi(210)", "rev-vdW-DF2": 1.39, "r²SCAN+rVV10": 1.47, "optB88-vdW": 1.39, "RPBE": 1.37}, {"member": "Ti₅Si₃(0001)", "note": "NH3* has no spin in r²SCAN+rVV10, which would make the slab a stronger magnet. Its energy includes rev-vdW-DF2's change with spin less the clean slab's, of -0.01 eV. NH3* had the program's warning on its electronic state: unconfirmed state. I* has no spin in r²SCAN+rVV10, which would make the slab a stronger magnet. Its energy includes rev-vdW-DF2's change with spin less the clean slab's, of -0.03 eV. I* had the program's warning on its electronic state: unconfirmed state. HI* has no spin in r²SCAN+rVV10, which would make the slab a stronger magnet. Its energy includes rev-vdW-DF2's change with spin less the clean slab's, of -0.01 eV. HI* had the program's warning on its electronic state: unconfirmed state. NH2* has no spin in r²SCAN+rVV10, which would make the slab a stronger magnet. Its energy includes rev-vdW-DF2's change with spin less the clean slab's, of -0.04 eV. NH2* had the program's warning on its electronic state: unconfirmed state.", "rev-vdW-DF2": 1.78, "r²SCAN+rVV10": 1.95, "optB88-vdW": 1.81, "RPBE": 2.0}, {"member": "W(110)", "rev-vdW-DF2": 1.52, "r²SCAN+rVV10": 1.65, "optB88-vdW": 1.53, "RPBE": 1.62}, {"member": "ZrSi₂(021)", "rev-vdW-DF2": 0.88, "r²SCAN+rVV10": 0.96, "optB88-vdW": 0.87, "RPBE": 0.92}, {"member": "hexagonal MoSi₂(10-11)", "note": "I* moves an atom of the slab by 0.85 Å, so it doesn't simply lie on the face as that was cut.", "rev-vdW-DF2": 0.95, "r²SCAN+rVV10": 1.09, "optB88-vdW": 0.87, "RPBE": 0.86}, {"member": "tetragonal MoSi₂(110)", "rev-vdW-DF2": 1.26, "r²SCAN+rVV10": 1.33, "optB88-vdW": 1.3, "RPBE": 1.4}, {"member": "tetragonal MoSi₂(112)", "rev-vdW-DF2": 1.2, "r²SCAN+rVV10": 1.34, "optB88-vdW": 1.14, "RPBE": 1.24}, {"member": "β-Mo₂N(001)", "note": "NH3* had the program's warning on its electronic state: density in vacuum.", "rev-vdW-DF2": 2.1, "r²SCAN+rVV10": 2.25, "optB88-vdW": 2.09, "RPBE": 2.11}, {"member": "γ-TiAl(110)", "rev-vdW-DF2": 1.04, "r²SCAN+rVV10": 1.17, "optB88-vdW": 1.01, "RPBE": 1.15}, {"member": "δ-Ni₂Si(100)", "rev-vdW-DF2": 1.66, "r²SCAN+rVV10": 1.71, "optB88-vdW": 1.64, "RPBE": 1.68}, {"member": "ε-TaN(10-11)", "rev-vdW-DF2": 1.29, "r²SCAN+rVV10": 1.41, "optB88-vdW": 1.28, "RPBE": 1.41}, {"member": "η₂-CuAl(001)", "rev-vdW-DF2": 1.38, "r²SCAN+rVV10": 1.57, "optB88-vdW": 1.34, "RPBE": 1.44}, {"member": "θ-CuAl₂(001)", "rev-vdW-DF2": 1.05, "r²SCAN+rVV10": 1.09, "optB88-vdW": 1.01, "RPBE": 1.08}, {"member": "θ-CuAl₂(101)", "rev-vdW-DF2": 1.35, "r²SCAN+rVV10": 1.52, "optB88-vdW": 1.29, "RPBE": 1.36}]}, {"quantity": "the barrier, as the rise from the reactants to the highest of them, the top and the products, in eV"}]}